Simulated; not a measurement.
{"material": "amorphous Ge₁₁Sb₁₁Se₇₈", "family": "infrared chalcogenide glasses", "design": {"base": "Se", "second": "Ge", "second_percent": 11, "third": "Sb", "third_percent": 11, "fourth": null, "fourth_percent": 0}, "nominal_atomic_percent": {"Ge": 11.0, "Sb": 11.0, "Se": 78.0}, "method": "One cell of this glass, which learned potentials quenched from the melt and DFT then relaxed. One cell's values scatter about the glass's. The melts were cooled under a load, which was chosen to bring six trial glasses near their measured densities. So fast a quench leaves more disorder than a real glass has, and the composition may really crystallise or unmix. VASP then calculated the cells in r²SCAN+rVV10 at one k-point, without spin. A cell counts as relaxed if no force is over 0.15 eV/Å. A learned potential proposes how the ions follow a strain or a field, and directions in which it slides are pinned. That can leave one cell's modulus a fifth too high. The moduli are Voigt's averages, an upper bound. Neighbours are counted within 0.4 Å of the sum of their covalent radii but not across four-membered rings, and their means are over the atoms. The mean bond length averages each kind of bond's median. The formation energy is from the elements' crystals and molecules, whose runs had their own cutoff and k-meshes, with no correction. The electrons' responses are plain r²SCAN's. The spectrum is of independent electrons on a finer mesh, with the empty bands raised by HSE06's shift. Tauc's line is fitted where α is 100,000 to 400,000 per cm. The index is at 1550 nm, from that spectrum alone. The index leaves out the defects' absorption, below the Tauc gap or under 0.25 eV in r²SCAN. A nearly gapless cell's index can be a fifth from the others'.", "check_against_measurements": {"summary": "Against measurements on chalcogenide films and glasses, this method's mean error, and its root-mean-square error in a change, were: density 3% low and 4% (32 cases, and 1 with no value); Young's modulus 14% low and 20% (32 cases); index 7% high and 11% (18 cases); dielectric constant κ 4% high and 24% (8 cases, and 2 with no value); Tauc gap 22% low and 29% (27 cases). Over amorphous materials of all sorts, they were 1% high and 2% for 50 bond lengths, and 1% high and 13% for 53 coordination numbers. Between like materials the Tauc gap did no better than predicting no change. There were too few cases to judge dielectric constant κ. No formation energy or thermal conductivity was compared.", "properties": {"density": {"bar": "met", "least_change_taken_as_resolved": "10%"}, "Young's modulus": {"bar": "missed, with an error in a change of 20%, against a bar of 13% and 44% for predicting no change", "least_change_taken_as_resolved": "22%"}, "refractive index": {"bar": "missed, with an error in a change of 11%, against a bar of 3.5% and 22% for predicting no change", "least_change_taken_as_resolved": "13%"}, "mean bond length": {"bar": "missed, with an error in a change of 2.7% among films, against a bar of 2% and 22% for predicting no change", "least_change_taken_as_resolved": "4%"}, "mean coordination number": {"bar": "missed, with an error in a change of 13% (15% among films), against a bar of 10% and 69% for predicting no change", "least_change_taken_as_resolved": "17%"}}, "failed": {"Tauc gap, between like materials": "an error in a change of 29%, against a bar of 9% and 24% for predicting no change"}}, "atoms_in_the_cell": {"Ge": 11, "Sb": 12, "Se": 80}, "density_g_per_cm3": 4.563, "youngs_modulus_gpa": 15.2, "mean_coordination": 2.35, "mean_bond_length_angstrom": 2.454, "formation_energy_ev_per_atom": -0.077, "refractive_index": 2.793, "tauc_gap_ev": 1.402, "bulk_modulus_gpa": 12.462, "shear_modulus_gpa": 5.861, "hse06_gap_between_levels_at_gamma_ev": 0.318, "failures": ["It gave no response to a field. Its gap in r²SCAN is under 0.25 eV, which is too narrow for a finite field."], "structure_from_the_learned_potential": {"cubic_cell_side_angstrom": 14.537, "positions_angstrom": {"Ge": [[10.455, 9.23, 0.215], [0.273, 3.165, 3.962], [8.989, 0.485, 10.633], [0.236, 10.524, 7.332], [4.717, 4.674, 13.211], [8.075, 7.444, 7.882], [4.351, 11.232, 1.552], [8.3, 10.327, 6.99], [3.367, 7.862, 2.557], [5.936, 2.092, 10.804], [14.444, 0.174, 13.971]], "Sb": [[4.695, 13.825, 9.37], [0.74, 2.379, 7.727], [8.342, 10.674, 11.99], [5.368, 13.12, 4.719], [4.114, 13.274, 13.395], [9.107, 13.319, 3.872], [9.939, 13.947, 7.427], [3.226, 8.13, 13.24], [11.753, 2.883, 13.613], [13.813, 14.488, 3.072], [3.512, 5.11, 5.372], [7.491, 7.091, 12.697]], "Se": [[1.98, 10.402, 10.625], [4.095, 5.642, 2.772], [10.856, 6.554, 2.638], [9.493, 5.554, 8.242], [9.107, 9.267, 8.994], [7.388, 5.261, 4.356], [11.275, 0.319, 11.178], [8.11, 0.218, 1.879], [0.95, 3.072, 1.709], [5.936, 8.211, 10.867], [2.273, 13.373, 8.338], [3.507, 4.146, 8.06], [2.773, 11.197, 14.303], [0.59, 5.409, 1.331], [3.27, 12.242, 3.392], [6.732, 2.001, 8.549], [9.219, 3.971, 5.022], [13.844, 8.645, 6.145], [12.743, 8.733, 0.73], [13.253, 11.631, 12.446], [9.119, 3.8, 1.508], [12.301, 8.362, 3.01], [9.961, 1.716, 2.121], [8.094, 0.241, 5.802], [12.644, 2.657, 7.6], [5.637, 2.003, 1.103], [1.751, 8.317, 0.89], [11.619, 2.64, 11.03], [0.933, 1.033, 4.821], [7.29, 0.749, 12.259], [9.489, 11.288, 1.011], [6.006, 12.584, 0.54], [8.958, 2.399, 9.222], [10.589, 5.481, 6.194], [12.805, 9.086, 9.532], [4.581, 11.196, 6.274], [3.866, 2.711, 14.185], [13.677, 12.091, 4.175], [5.919, 6.14, 0.059], [2.797, 6.105, 8.998], [5.967, 6.937, 8.871], [4.932, 2.468, 4.775], [10.2, 11.603, 6.295], [10.489, 9.16, 12.402], [6.115, 5.039, 6.324], [12.212, 14.121, 0.134], [2.728, 5.668, 12.463], [9.311, 12.525, 13.572], [3.983, 1.049, 6.348], [2.129, 9.527, 8.472], [0.743, 5.025, 5.28], [12.891, 11.845, 0.182], [3.73, 1.283, 10.734], [12.029, 5.435, 13.634], [7.28, 11.512, 3.771], [9.143, 3.728, 13.703], [1.023, 8.701, 11.935], [0.528, 13.144, 12.218], [6.073, 4.387, 11.273], [3.665, 7.697, 5.977], [4.324, 1.161, 2.808], [0.83, 12.295, 5.857], [6.988, 9.402, 13.797], [11.872, 1.799, 5.572], [5.042, 12.055, 11.297], [6.243, 11.189, 7.91], [0.44, 5.886, 8.958], [0.208, 3.787, 9.926], [11.889, 8.432, 7.499], [13.212, 11.325, 8.948], [2.117, 8.532, 4.466], [0.104, 2.286, 13.109], [0.61, 0.22, 9.239], [7.991, 8.378, 5.686], [5.325, 9.164, 2.237], [8.508, 13.065, 9.412], [14.381, 5.564, 13.676], [12.401, 3.334, 3.865], [1.231, 14.205, 1.357], [9.109, 7.71, 1.53]]}}, "structure_relaxed_by_dft": {"cubic_cell_side_angstrom": 14.615, "positions_angstrom": {"Ge": [[10.722, 9.216, 0.371], [0.469, 3.012, 3.82], [8.926, 0.402, 10.754], [0.261, 10.693, 7.611], [4.888, 4.611, 13.225], [8.04, 7.473, 7.815], [4.347, 11.238, 1.511], [8.331, 10.478, 7.177], [3.452, 7.873, 2.567], [5.874, 2.031, 10.791], [14.543, 0.325, 14.123]], "Sb": [[4.169, 13.908, 9.43], [0.427, 2.474, 7.906], [8.664, 10.707, 12.163], [5.367, 13.107, 4.71], [3.854, 13.302, 13.512], [9.249, 13.416, 3.984], [10.15, 13.976, 7.576], [3.221, 8.021, 13.287], [11.734, 3.051, 13.485], [13.962, 14.354, 3.26], [3.649, 5.171, 5.462], [7.512, 7.146, 12.554]], "Se": [[1.786, 10.393, 10.98], [4.181, 5.644, 2.851], [11.361, 6.425, 2.559], [9.527, 5.59, 7.918], [9.083, 9.207, 9.081], [7.278, 5.276, 4.061], [11.14, 0.155, 11.548], [8.149, 0.219, 2.032], [1.185, 3.064, 1.453], [5.844, 8.169, 10.791], [1.575, 13.505, 8.966], [3.332, 4.264, 8.092], [2.644, 11.177, 14.453], [0.071, 5.195, 1.376], [3.292, 12.242, 3.362], [6.714, 1.808, 8.57], [9.251, 4.142, 4.631], [14.115, 8.695, 6.491], [13.069, 8.915, 0.823], [13.439, 11.681, 12.922], [9.23, 3.809, 1.22], [12.753, 8.223, 3.062], [10.009, 1.71, 1.884], [8.356, 0.286, 5.929], [12.473, 2.816, 7.304], [5.778, 2.042, 1.297], [1.822, 8.117, 0.892], [11.852, 2.326, 10.955], [1.072, 0.96, 4.842], [7.13, 0.628, 12.286], [9.511, 11.127, 1.176], [5.908, 12.642, 0.431], [8.966, 2.247, 9.264], [10.493, 5.769, 5.79], [12.725, 9.155, 9.722], [4.708, 11.255, 6.392], [4.239, 2.523, 14.158], [14.334, 11.905, 4.077], [6.062, 6.145, 14.556], [2.498, 6.241, 8.93], [5.937, 6.886, 8.806], [4.905, 2.606, 4.888], [10.296, 11.628, 6.411], [10.74, 9.137, 12.617], [6.271, 5.108, 6.203], [12.339, 14.381, 0.262], [2.822, 5.528, 12.567], [9.47, 12.482, 13.889], [4.047, 1.275, 6.534], [2.301, 9.994, 8.74], [0.89, 4.892, 5.116], [13.022, 12.108, 0.55], [3.579, 1.444, 10.754], [12.189, 5.595, 13.271], [7.35, 11.661, 3.763], [9.167, 3.682, 13.465], [1.001, 8.396, 11.952], [0.554, 13.273, 12.492], [6.122, 4.339, 11.209], [3.653, 7.774, 6.036], [4.254, 1.299, 2.881], [0.77, 12.534, 6.167], [7.078, 9.404, 13.746], [11.961, 1.762, 5.285], [4.737, 12.218, 11.32], [6.449, 11.839, 7.853], [0.157, 6.104, 8.648], [14.344, 4.123, 9.84], [12.021, 8.498, 7.61], [13.22, 11.391, 9.188], [2.158, 8.537, 4.454], [0.258, 2.423, 13.187], [0.193, 0.612, 9.763], [7.844, 8.656, 5.744], [5.385, 9.191, 2.193], [8.729, 12.984, 9.536], [14.503, 5.506, 13.674], [12.689, 3.132, 3.5], [1.315, 0.079, 1.451], [9.501, 7.627, 1.705]]}}, "run_times": ["melt and quench on a learned NEP in LAMMPS, and an anneal on PET-MAD-S 1.6, 6 runs (97 to 103 atoms): 911 to 1,270 s each on 4 vCPUs (AMD EPYC).", "r²SCAN+rVV10 relaxation in VASP, 6 runs (97 to 103 atoms): 672 to 1,867 s each on 16 vCPUs (AMD EPYC, Intel Xeon).", "a step, with no result, 4 runs: 66 to 154 s each on 16 vCPUs (AMD EPYC, Intel Xeon).", "r²SCAN+rVV10 elastic constants in VASP, 6 runs (97 to 103 atoms): 700 to 1,526 s each on 16 vCPUs (AMD EPYC).", "HSE06 levels in VASP, 4 runs (97 to 103 atoms): 158 to 1,672 s each on 16 vCPUs (AMD EPYC, Intel Xeon).", "r²SCAN optical spectrum in VASP, 4 runs (97 to 103 atoms): 547 to 1,015 s each on 16 vCPUs (AMD EPYC, Intel Xeon)."]}